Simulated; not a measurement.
{"formula": "HfZrO4", "space_group": "P2_1", "property": "point defect", "of": {"defect": "Y on Hf's site"}, "method": {"name": "r²SCAN supercell at one k-point, searched from several starting structures in PBEsol, corrected for its size, and set against HSE06's band edges, with the energies of the states that are stable or nearly so from a larger supercell of 192 atoms", "program": "VASP 6.6.1, with our DFT code for the band edges and the permittivity, and pydefect 0.10.1 for the correction", "known_error": "Twenty-four acceptors' levels were 0.26 eV from measured ones on average, and mostly too deep, and localised holes were up to 0.8 eV too deep; formation energies were 0.5 eV off for Schottky and Frenkel pairs, nearly all in halides, and a like calculation of neutral oxygen vacancies was 0.8 eV off; those tests had no larger supercell, with which 21 acceptors' error fell from 0.22 to 0.16 eV."}, "notes": ["Charges from +1 to −1 were calculated, in a supercell of 96 atoms whose images lie 10.5 Å apart. There, at one mean-value k-point, away from Γ, VASP relaxed 26 defect structures with PBEsol, and then, with r²SCAN, the best at each charge that the defect held. A relaxation stops, often at its first step in the second functional, once it is predicted to gain under 4 meV more in the first or 8 meV in the second, and that gain is counted. One that runs out of steps may have up to 50 meV left. The size correction (after Kumagai and Oba) uses a static permittivity of 20 to 26 by axis.", "The remaining notes are on the crystal's structure and ground state.", "The gap in r²SCAN is typically 20 to 30% too narrow, by our tests."], "caution": "Some of these results are doubtful; see the notes after them.", "values": {"host_band_gap_eV": 5.71, "stable_charges": [1, 0, -1], "transition_levels": [{"charges": "+1/0", "above_valence_band_eV": null, "below_conduction_band_eV": null}, {"charges": "0/-1", "above_valence_band_eV": 0.82, "below_conduction_band_eV": 4.88, "kind": "hole localised at the defect"}], "formation_energy_with_fermi_level_at_valence_band_top_eV": {"+1": 1.44, "0": 1.92, "-1": 2.74}, "formation_energy_with_fermi_level_in_mid_gap_eV": -0.11, "growth_for_these_energies": {"favours_the_defect": "most", "chemical_potentials_from_elements_at_0_K_eV": {"Y": -8.29, "Hf": -9.21}, "in_equilibrium_with": ["the phases into which the crystal would decompose, in its place", "O₂ gas at 1000 K and 1 bar", "solid HfO₂ from the Materials Project", "solid ZrO₂ from the Materials Project", "solid Y₂Zr₄O₁₁ from our own calculations"]}, "unpaired_electrons": {"+1": 0, "0": 1, "-1": 0}, "capture_of_a_carrier": {"charge_before": 0, "captures": "electron", "zero_phonon_line_eV": 4.88, "relaxation_energy_eV": 1.12, "mean_phonon_energy_meV": 52, "huang_rhys_factor": 21.5, "classical_barrier_to_nonradiative_capture_eV": 3.15, "emission_peak_if_radiative_eV": 3.76, "emission_width_at_300_K_eV": 0.65}}, "structure": {"cell": {"a": 5.051, "b": 5.078, "c": 5.267, "beta": 90.03}, "sites": [["Hf", "2a", 0.2324, 0, 0.032], ["Zr", "2a", 0.2341, 0.5011, 0.4687], ["O", "2a", 0.0367, 0.2498, 0.7327], ["O", "2a", 0.0386, 0.7501, 0.7709], ["O", "2a", 0.428, 0.1387, 0.3662], ["O", "2a", 0.4338, 0.6433, 0.133]], "relaxed_in": "r²SCAN", "starting_structure": "an ordered model of a disordered alloy, made by putting other elements into a structure from the Materials Project or the Crystallography Open Database and relaxing it with the learned potential PET-OMat"}, "ground_state": {"method": "r²SCAN", "program": "our DFT code", "energy_above_hull_meV_per_atom": 19, "magnetic_order": "none"}, "notes_on_the_results": {"notes": ["Aligned by the mean electrostatic potential, HSE06's valence-band top lies 0.72 eV below r²SCAN's, and its conduction-band bottom 0.42 eV above r²SCAN's, whose gap is 4.57 eV with the supercell's settings. These values leave out spin–orbit coupling, which narrows the ground state's gap by 0.03 eV. Unless it is said below, a deep level stays put while those edges move, so its depth changes by that edge's shift.", "With r²SCAN, VASP also relaxed the states that are stable or nearly so in a larger supercell, of 192 atoms whose images lie 14.3 Å apart, and corrected them likewise. That changed their energies by −0.02 eV at +1, −0.01 eV at 0 with the hole trapped and −0.01 eV at −1. The results include those changes, while the structures, the relaxation that follows a capture and any other state's energy are the first cell's. Counting from the valence-band top, the first cell alone gave (+1/0) unsettled at 0.46 eV; (0/−1) at 0.83 eV.", "The level (+1/0) isn't settled, since if the localised hole comes out too deep, it comes out too near the valence band. The crossing (+1/−1) doesn't depend on that, and lies 0.65 eV above the valence-band top. At the level (0/−1) the hole is localised on a single O (one with 2 Hf and 1 Zr neighbours). Its energy is taken from the orbital that it empties, in the distorted cell with that orbital filled, since r²SCAN would spread it out, and moves with the valence-band top from r²SCAN to HSE06.", "At a charge of −1, it has 7 O at 2.15 to 2.35 Å, where Hf had 7 O at 2.03 to 2.25 Å. At a charge of +1, it has 7 O at 2.10 to 2.34 Å, where Hf had 7 O at 2.03 to 2.25 Å, and one O atom has moved 0.9 Å off its site, and two O have formed a bond of 1.51 Å. At a charge of 0 the defect has the localised hole. 61% of its orbital is on one O, with 18% on another O nearby. The first O's 2 bonds to Hf, of 2.02 to 2.13 Å, lengthen by 0.11 Å, and its bond to Zr, of 2.18 Å, lengthens by 0.08 Å.", "These energies put the crystal 19 meV per atom above its competing phases of other formulas, which is within the functional's error, so it is taken as level with them, which narrows the chemical potentials' range or fixes them.", "At a charge of 0 the defect can capture an electron from the conduction-band bottom, which frees 4.88 eV. The atoms then move, by 2.7 amu^½ Å in mass-weighted distance, and give 1.12 eV to phonons, so the emission peaks at 3.76 eV. Of that relaxation, 0.31 eV is the correction for the cell's size, mostly for the ions' polarisation beyond it. The motion and its forces are only those within the cell. By the forces that set off that motion, the phonons' mean energy is 52 meV, and so the Huang–Rhys factor is 21. That makes the band 0.57 eV wide at half its height in the cold, and 0.65 eV at 300 K. The two states' parabolas cross 3.2 eV up, which is the classical barrier to capture without light. Any error in HSE06's gap passes into these energies. Stiff modes rule the phonons' mean energy, so the Huang–Rhys factor is a lower bound. The electron is taken from its band's edge, though by this method it first traps itself in this crystal, by 0.38 eV, which would lower the zero-phonon line by as much. In our tests in GaN, this method's emission peaks were 0.15 to 0.9 eV too low.", "By this method a hole also traps itself in the perfect crystal, by 0.58 eV, so no more than the rest of its depth binds it to the defect.", "These numbers aren't settled, and are only for information. Counted from the valence-band top, the runs put the level (+1/0) at 0.48 eV.", "O₂ is taken as no richer than at 1000 K and 1 bar, and all else is at 0 K. With the Fermi level less than 2.97 eV below the conduction-band bottom its energy is below zero, so it would form until it had pushed the Fermi level back.", "The charge 0 is stable by only 0.17 eV, which is within this method's error, so it may not be stable at all. This Y has no valence electron left to give once the defect's charge is −1, so at +1 the further holes are on the host's atoms. Only the nearest neighbours are listed, so longer bonds may be left out. Where Y has a partly filled d shell, its levels are less sure, since r²SCAN misplaces such a shell. HSE06 often makes so wide a gap too narrow, by a few tenths of an eV or, in the widest, by over 2 eV, so levels may lie further from one edge or both than is given, and one just inside the true gap may be missed. The edges' error also passes into the formation energies of charged states, and of those with a shallow or localised carrier.", "The functionals r²SCAN, HSE06 and DD-RSH-CAM agree that this defect can turn positive (a donor level) or negative (an acceptor level), but not on its charges: in r²SCAN it is stable at a charge of +1, 0 and −1; in HSE06 and DD-RSH-CAM at +1 and −1. A level counts here however deep it is, and needn't dope the crystal. Further charges may be stable in DD-RSH-CAM. The one level that can be compared is (+1/−1): HSE06 and DD-RSH-CAM put it 14% and 22% of the way up their gaps, and differ by 8% of the gap. Levels that aren't settled in r²SCAN are left out of this comparison, and the functionals may differ more on those. These results aren't independent: each hybrid starts from r²SCAN's structures and spins and tries no other charge, and r²SCAN takes HSE06's band edges."]}, "run_times": {"this_property": ["Our DFT code, r²SCAN single point (12 atoms, 90 k-points): 17 s on 4 vCPUs (Intel Xeon Platinum 8488C).", "Our DFT code, HSE06 single point with band energies (12 atoms, 36 k-points, bands at 9 k-points): 2.0 min on 16 vCPUs (AMD EPYC).", "Our DFT code, r²SCAN single point with band energies (12 atoms, 128 k-points, bands at 4 k-points): 21 s on 4 vCPUs (Intel Xeon).", "Our DFT code, r²SCAN DFPT Γ-point phonons, permittivity and Born charges with their ground state (12 atoms, 90 k-points, further k-points of its own for the field's response): 1.8 min on 4 vCPUs (Intel Xeon 6975P-C).", "pydefect, finite-size charge corrections, 37 runs: 2 to 4 s each on 4 vCPUs, summing to 91 s.", "Its runs, timed or not, include those on the perfect crystal, and any on an element, but not those behind its hull of competing phases."]}}